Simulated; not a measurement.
{"formula": "FeGeMoO6", "space_group": "P4_2nm", "property": "magnetic ground state among collinear orders", "method": {"name": "r²SCAN+U (U = 2.5 eV on Fe and 2.7 eV on Mo)", "program": "dft", "known_error": "On oxides and halides with a U in our tests, it told rightly whether a magnet has a net moment or is an antiferromagnet in 158 of 184, missed measured ordered moments by 0.3 μB on average, and gave an order to 10 of 11 that really have none. Its competing phases and elements may have used one too. Put on one zero, their energies agreed within 0.13 meV per atom in nine of ten, but about one magnetic run in fifty ended in another state."}, "notes": ["The moments are spins alone, and a site's is that within a sphere whose radius is about 0.4 of its atom's shortest bond. That holds only a third to three quarters of a 4d or 5d ion's spin.", "A label such as O1 counts that element's sites, in the structure's order.", "The gap in r²SCAN+U may be too narrow, but a U on Mo or W can also open a gap in a crystal that is really a metal."], "caution": "Some of these results are doubtful; see the notes after them.", "values": {"magnetic_order": "antiferromagnetic", "kind_of_order_is_decided_in_this_method": true, "net_moment_μB_per_formula_unit": 0.0, "site_moments_μB": {"Fe": [3.99, -3.99], "Mo": [0.56, -0.56], "O1": [0.09, -0.09], "O2": [0.04, -0.04], "O3": [0.09, -0.09]}, "list_of_orders": [{"order": "the ground state's order (spins opposed in all of the Fe–Mo pairs at 3.02 Å, half at 3.54 Å, all of the Fe–Fe pairs at 4.52 Å and none of the Fe–Mo pairs at 6.07 Å)", "energy_meV_per_magnetic_atom": -60}, {"order": "Fe opposed to Mo (spins opposed in all of the Fe–Mo pairs at 3.02 Å, all at 3.54 Å, none of the Fe–Fe pairs at 4.52 Å and all of the Fe–Mo pairs at 6.07 Å)", "energy_meV_per_magnetic_atom": -53}, {"order": "spins opposed in all of the Fe–Mo pairs at 3.02 Å, half at 3.54 Å, half of the Fe–Fe pairs at 4.52 Å and all of the Fe–Mo pairs at 6.07 Å", "energy_meV_per_magnetic_atom": -47}, {"order": "parallel spins", "energy_meV_per_magnetic_atom": 0}]}, "structure": {"cell": {"a": 4.528, "c": 9.044}, "sites": [["Fe", "2a", 0, 0, 0], ["Ge", "2a", 0, 0, 0.3373], ["Mo", "2a", 0, 0, 0.6698], ["O", "4c", 0.1897, 0.1897, 0.4991], ["O", "4c", 0.1987, 0.1987, 0.1801], ["O", "4c", 0.2066, 0.2066, 0.836]], "relaxed_in": "r²SCAN+U (U = 2.5 eV on Fe and 2.7 eV on Mo)", "starting_structure": "a calculated one from the Alexandria database"}, "ground_state": {"method": "r²SCAN+U", "program": "dft", "energy_above_hull_meV_per_atom": 13}, "notes_on_the_results": {"notes": ["By their coarse meshes of k-points, the list's energies can be several meV off.", "Spins are opposed in all of the Fe–Mo pairs at 2.99 Å and in half at 3.55 Å.", "This is the lowest state found from 15 collinear starts. The list's distances and energies, per Fe or Mo atom, are from rougher runs with fewer k-points, on the structure relaxed from parallel spins. With the two compared states relaxed and with the full k-points, this state lies 63 meV per Fe or Mo atom below parallel spins. The list leaves out further states, from −45 up.", "The electrons with a U may settle in several states, and this is the lowest that a search found in this cell."]}}